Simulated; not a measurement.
{"formula": "CrPd3Au2", "space_group": "Cmmm", "property": "magnetic ground state among collinear orders", "method": {"name": "r²SCAN", "program": "dft", "known_error": "On metals of V to Ni other than oxides and halides in our tests, it told rightly whether a magnet has a net moment or is an antiferromagnet in 82 of 96, made strong magnets' net moments 14% too large on average, and gave moments to 13 of 22 that have no magnetic order. Its competing phases and elements may have used any of our builds. Put on one zero, their energies agreed within 0.13 meV per atom in nine of ten, but about one magnetic run in fifty ended in another state."}, "notes": ["The moments are spins alone, and a site's is that within a sphere whose radius is about 0.4 of its atom's shortest bond.", "A label such as Au1 counts that element's sites, in the structure's order.", "The values with spin–orbit coupling rest on a further run, with no atom moved and the spins started along c. All the others leave it out.", "r²SCAN puts the magnetic metals Cr, Fe and Co too low in energy beside many of their compounds, so one that has been made can seem unstable, most of all where that element is among its competing phases.", "Plain r²SCAN's moments in the antiferromagnetic metals that we tested were about right where the measured ones are large, but 1 to 2 μB too high where those are about 2 μB or less. Plain r²SCAN also gives moments, small or large, to many metals that have no magnetic order."], "caution": "Some of these results are doubtful; see the notes after them.", "values": {"magnetic_order": "antiferromagnetic", "kind_of_order_is_decided_in_this_method": true, "net_moment_μB_per_formula_unit": 0.0, "site_moments_μB": {"Cr": [3.31, -3.31], "Au1": [0.04, -0.04]}, "with_spin_orbit": {"sizes_of_spin_moments_μB": {"Cr": 3.31}}, "without_it_on_the_same_k_points": {"sizes_of_spin_moments_μB": {"Cr": 3.31}}, "list_of_orders": [{"order": "spins opposed in all of the Cr–Cr pairs at 2.98 Å, all at 3.92 Å and all at 7.59 Å", "energy_meV_per_magnetic_atom": -104}, {"order": "the ground state's order (spins opposed in all of the Cr–Cr pairs at 2.98 Å, none at 3.92 Å and all at 7.59 Å)", "energy_meV_per_magnetic_atom": -102}, {"order": "spins opposed in all of the Cr–Cr pairs at 2.98 Å, all at 3.92 Å and none at 7.59 Å", "energy_meV_per_magnetic_atom": -97}, {"order": "spins opposed in half of the Cr–Cr pairs at 2.98 Å, all at 3.92 Å and all at 7.59 Å", "energy_meV_per_magnetic_atom": -85}, {"order": "parallel spins", "energy_meV_per_magnetic_atom": 0}]}, "structure": {"cell": {"a": 4.017, "b": 12.073, "c": 7.743}, "sites": [["Cr", "4i", 0, 0.1654, 0], ["Pd", "4k", 0, 0, 0.2437], ["Pd", "8n", 0, 0.3307, 0.2349], ["Au", "2b", 0.5, 0, 0], ["Au", "2c", 0.5, 0, 0.5], ["Au", "4j", 0, 0.1678, 0.5]], "relaxed_in": "r²SCAN", "starting_structure": "a calculated one from the Alexandria database"}, "ground_state": {"method": "r²SCAN", "program": "dft", "energy_above_hull_meV_per_atom": 16}, "notes_on_the_results": {"notes": ["By their coarse meshes of k-points, the list's energies can be several meV off.", "Another structure of this formula, one built by analogy with a form of TiPd₃Au₂, in space group Cmmm too but with its atoms arranged differently, lies 14 meV per atom below the crystal.", "Spins are opposed in all of the Cr–Cr pairs at 2.87 Å and in none at 3.99 Å.", "This is the lowest state found from 12 collinear starts. The list's distances and energies, per Cr, are from rougher runs with fewer k-points, on the structure relaxed from parallel spins. With the two compared states relaxed and with the full k-points, this state lies 129 meV per Cr below parallel spins. The order that is lowest in the list ends 9.9 meV per Cr above this one. The list leaves out further states, from −75 up."]}}